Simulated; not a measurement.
{"material": "amorphous Sc₄₀Hf₃₁Al₂₉ oxide", "family": "amorphous high-κ oxides", "design": {"base": "Hf", "second": "Al", "second_percent": 29, "third": "Sc", "third_percent": 40, "fourth": null, "fourth_percent": 0, "nitrogen": 0}, "nominal_atomic_percent": {"Al": 10.92, "Hf": 11.68, "O": 62.34, "Sc": 15.07}, "method": "One cell of this glass, which learned potentials quenched from the melt and DFT then relaxed. One cell's values scatter about the glass's. Springs kept the hot anions from pairing. So fast a quench leaves more disorder than a real glass has, and the composition may really crystallise or unmix. VASP then calculated the cells in r²SCAN+rVV10 at one k-point, without spin. A cell counts as relaxed if no force is over 0.15 eV/Å. A learned potential proposes how the ions follow a strain or a field, and directions in which it slides are pinned. That can leave one cell's modulus a fifth too high. The moduli are Voigt's averages, an upper bound. Neighbours are counted within 1.32 times the cation's usual distance to its three nearest anions, and their means are over the cations. The mean bond length averages each kind of bond's median. The formation energy is from the elements' crystals and molecules, whose runs had their own cutoff and k-meshes, with no correction. The electrons' responses are plain r²SCAN's. The spectrum is of independent electrons on a finer mesh, with the empty bands raised by HSE06's shift. Tauc's line is fitted where α is 30,000 to 200,000 per cm, and no gap is given where it ends well below the cells' lowest transitions. The index is at 633 nm, from ε∞ in a finite field, with that spectrum's dispersion.", "check_against_measurements": {"summary": "Against measurements on dense films and bulk glasses of oxides and oxynitrides, this method's mean error, and its root-mean-square error in a change, were: density 1% low and 5% (45 cases); Young's modulus 18% low and 21% (29 cases); index 1% high and 3% (34 cases); dielectric constant κ 3% low and 37% (76 cases); Tauc gap 13% low and 23% (31 cases, and 1 with no value). Over amorphous materials of all sorts, they were 1% high and 2% for 50 bond lengths, and 1% high and 13% for 53 coordination numbers. No formation energy or thermal conductivity was compared.", "properties": {"density": {"bar": "met", "least_change_taken_as_resolved": "12%"}, "Young's modulus": {"bar": "missed, with an error in a change of 21% (23% among films), against a bar of 11% and 64% for predicting no change", "least_change_taken_as_resolved": "26%"}, "refractive index": {"bar": "missed, with an error in a change of 4.1% among films, against a bar of 3.5% and 19% for predicting no change", "least_change_taken_as_resolved": "7%"}, "dielectric constant κ": {"bar": "missed, with an error in a change of 37% (45% among films), against a bar of 15% and 90% for predicting no change", "least_change_taken_as_resolved": "57%"}, "Tauc gap": {"bar": "missed, with an error in a change of 23%, against a bar of 9% and 39% for predicting no change", "least_change_taken_as_resolved": "26%"}, "mean bond length": {"bar": "missed, with an error in a change of 2.7% among films, against a bar of 2% and 22% for predicting no change", "least_change_taken_as_resolved": "4%"}, "mean coordination number": {"bar": "missed, with an error in a change of 13% (15% among films), against a bar of 10% and 69% for predicting no change", "least_change_taken_as_resolved": "17%"}}}, "atoms_in_the_cell": {"Al": 11, "Hf": 12, "O": 63, "Sc": 15}, "density_g_per_cm3": 5.636, "youngs_modulus_gpa": 120.5, "mean_coordination": 5.553, "mean_bond_length_angstrom": 2.028, "formation_energy_ev_per_atom": -3.599, "static_dielectric_constant": 16.538, "refractive_index": 1.974, "tauc_gap_ev": 5.421, "bulk_modulus_gpa": 87.076, "shear_modulus_gpa": 47.465, "electronic_dielectric_constant": 3.791, "hse06_gap_between_levels_at_gamma_ev": 5.512, "failures": [], "structure_from_the_learned_potential": {"cubic_cell_side_angstrom": 10.706, "positions_angstrom": {"Al": [[7.058, 0.704, 3.53], [3.966, 4.83, 2.896], [0.216, 1.234, 9.807], [0.326, 6.835, 9.814], [4.521, 9.203, 10.671], [2.346, 7.416, 1.677], [2.962, 0.528, 5.725], [9.853, 9.456, 10.236], [2.271, 4.656, 0.317], [5.193, 7.987, 8.008], [10.07, 3.983, 0.25]], "Hf": [[8.004, 2.811, 8.554], [10.422, 4.139, 7.099], [10.271, 0.028, 2.435], [6.941, 4.262, 1.004], [7.579, 6.054, 4.934], [2.433, 5.884, 7.957], [0.333, 9.12, 7.424], [9.766, 6.927, 1.934], [9.124, 8.788, 4.817], [3.721, 10.406, 2.566], [2.938, 2.585, 8.376], [5.553, 9.124, 4.934]], "O": [[0.269, 8.016, 5.62], [6.598, 5.027, 6.413], [4.244, 6.583, 8.546], [6.248, 7.247, 4.17], [2.831, 4.377, 9.406], [5.322, 0.694, 3.663], [4.843, 9.461, 8.951], [7.284, 1.066, 9.319], [6.174, 10.363, 6.588], [3.468, 3.923, 1.381], [10.302, 5.103, 2.782], [8.112, 9.45, 10.592], [1.878, 1.608, 9.669], [9.278, 9.875, 6.675], [3.042, 1.457, 1.907], [8.17, 0.629, 2.186], [7.495, 9.967, 4.5], [8.755, 3.545, 1.35], [5.635, 7.9, 0.32], [10.673, 8.142, 0.413], [7.742, 6.564, 1.367], [1.127, 7.399, 3.039], [9.563, 5.658, 6.077], [1.841, 6.361, 0.311], [8.752, 4.645, 8.225], [0.96, 3.607, 0.839], [7.533, 4.317, 3.935], [5.624, 5.095, 2.16], [1.578, 10.155, 2.733], [3.842, 1.279, 6.995], [2.249, 1.827, 4.705], [10.559, 3.588, 5.051], [5.12, 8.981, 2.901], [6.625, 2.305, 7.116], [0.557, 5.351, 8.612], [6.644, 4.22, 9.708], [3.876, 4.252, 7.173], [9.15, 6.896, 3.937], [3.133, 8.907, 1.021], [7.922, 7.714, 6.124], [5.052, 0.037, 0.728], [7.761, 1.881, 4.641], [1.509, 10.418, 6.361], [1.502, 7.7, 8.431], [9.85, 2.675, 9.702], [9.35, 2.209, 7.057], [6.251, 2.413, 1.165], [2.226, 4.515, 3.628], [4.571, 3.903, 4.373], [9.646, 7.854, 8.855], [9.9, 5.741, 0.089], [9.461, 8.91, 2.682], [10.343, 0.288, 0.477], [6.729, 7.054, 8.514], [10.67, 1.948, 3.085], [3.67, 6.569, 2.488], [10.394, 10.488, 4.509], [4.614, 2.085, 9.371], [1.393, 2.813, 7.013], [1.672, 5.436, 6.139], [4.748, 8.054, 6.349], [3.437, 9.877, 4.664], [10.631, 10.412, 8.907]], "Sc": [[5.483, 0.678, 8.145], [5.637, 7.159, 2.237], [0.416, 5.86, 4.495], [9.273, 3.454, 3.385], [2.795, 3.784, 5.44], [8.582, 6.625, 7.658], [7.104, 0.481, 0.502], [7.431, 7.627, 10.365], [1.764, 2.812, 2.595], [1.455, 9.124, 4.389], [4.368, 2.14, 0.621], [6.274, 3.295, 5.248], [0.302, 1.621, 5.397], [7.918, 0.618, 6.293], [5.549, 5.078, 8.139]]}}, "structure_relaxed_by_dft": {"cubic_cell_side_angstrom": 10.668, "positions_angstrom": {"Al": [[7.051, 0.683, 3.525], [3.938, 4.869, 2.903], [0.223, 1.253, 9.753], [0.308, 6.82, 9.761], [4.518, 9.24, 0.01], [2.326, 7.432, 1.679], [2.979, 0.524, 5.715], [9.817, 9.476, 10.204], [2.247, 4.649, 0.328], [5.085, 7.961, 8.086], [10.036, 3.982, 0.184]], "Hf": [[7.962, 2.833, 8.454], [10.403, 4.171, 7.065], [10.296, 0.014, 2.446], [6.94, 4.316, 0.978], [7.533, 5.906, 4.844], [2.436, 5.859, 7.963], [0.333, 9.068, 7.401], [9.752, 6.9, 1.918], [9.098, 8.731, 4.77], [3.85, 10.434, 2.672], [2.937, 2.576, 8.351], [5.688, 8.799, 5.078]], "O": [[0.26, 7.964, 5.592], [6.621, 4.899, 6.375], [4.21, 6.54, 8.681], [6.031, 6.949, 4.161], [2.83, 4.343, 9.397], [5.339, 0.999, 3.579], [4.728, 9.471, 8.948], [7.288, 1.095, 9.257], [6.183, 10.174, 6.655], [3.405, 3.909, 1.432], [10.229, 5.06, 2.762], [8.085, 9.457, 10.546], [1.896, 1.577, 9.638], [9.211, 9.72, 6.671], [3.02, 1.412, 1.884], [8.191, 0.652, 2.205], [7.461, 9.933, 4.51], [8.739, 3.509, 1.275], [5.645, 7.935, 0.292], [10.627, 8.147, 0.38], [7.704, 6.548, 1.346], [1.071, 7.365, 3.001], [9.461, 5.677, 6.021], [1.828, 6.359, 0.323], [8.741, 4.686, 8.189], [0.937, 3.59, 0.822], [7.437, 4.224, 3.769], [5.531, 5.125, 2.037], [1.617, 10.103, 2.802], [3.864, 1.314, 6.951], [2.263, 1.82, 4.691], [10.499, 3.605, 5.012], [5.333, 9.042, 3.016], [6.601, 2.212, 7.033], [0.58, 5.309, 8.629], [6.634, 4.229, 9.633], [3.843, 4.29, 7.155], [9.057, 6.857, 3.881], [3.199, 8.906, 1.123], [7.651, 7.709, 5.953], [5.108, 0.074, 0.773], [7.818, 1.84, 4.633], [1.534, 10.341, 6.328], [1.487, 7.674, 8.421], [9.824, 2.686, 9.593], [9.332, 2.207, 6.996], [6.26, 2.459, 1.11], [2.181, 4.543, 3.643], [4.537, 3.933, 4.352], [9.587, 7.79, 8.777], [9.854, 5.742, 0.088], [9.427, 8.885, 2.667], [10.312, 0.329, 0.478], [6.667, 7.066, 8.462], [0.007, 1.926, 3.091], [3.626, 6.612, 2.541], [10.327, 10.455, 4.524], [4.612, 2.078, 9.348], [1.382, 2.797, 6.982], [1.584, 5.384, 6.167], [4.598, 7.888, 6.432], [3.538, 9.844, 4.697], [10.583, 10.395, 8.854]], "Sc": [[5.475, 0.671, 8.121], [5.582, 7.183, 2.199], [0.407, 5.802, 4.456], [9.224, 3.367, 3.3], [2.774, 3.781, 5.428], [8.464, 6.642, 7.55], [7.139, 0.573, 0.51], [7.442, 7.625, 10.308], [1.792, 2.803, 2.578], [1.522, 9.065, 4.42], [4.369, 2.151, 0.641], [6.219, 3.151, 5.13], [0.282, 1.645, 5.375], [7.904, 0.551, 6.289], [5.525, 5.089, 8.098]]}}, "run_times": ["melt and quench on the learned potential PET-MAD-S 1.6 (with VASP's single points, to correct its pressure), 6 runs (98 to 101 atoms): 7,280 to 10,191 s each on 4 vCPUs (AMD EPYC).", "r²SCAN+rVV10 relaxation in VASP, 6 runs (98 to 101 atoms): 362 to 2,860 s each on 16 vCPUs (AMD EPYC, Intel Xeon).", "r²SCAN response to a field in VASP, 4 runs (98 to 101 atoms): 770 to 2,169 s each on 16 vCPUs (AMD EPYC, Intel Xeon).", "r²SCAN+rVV10 force constants in VASP, 4 runs (98 to 101 atoms): 756 to 1,301 s each on 16 vCPUs (AMD EPYC).", "r²SCAN+rVV10 elastic constants in VASP, 6 runs (98 to 101 atoms): 818 to 2,584 s each on 16 vCPUs (AMD EPYC, Intel Xeon).", "HSE06 levels in VASP, 4 runs (98 to 101 atoms): 169 to 331 s each on 16 vCPUs (AMD EPYC, Intel Xeon).", "r²SCAN optical spectrum in VASP, 4 runs (98 to 101 atoms): 547 to 1,132 s each on 16 vCPUs (AMD EPYC)."]}